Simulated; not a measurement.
{"step": "CH2CHCHCHO* → CH2CHCHCO* + H*", "face": "Ir(211)", "about": "Part of a network of reactions for the thermal atomic layer deposition of Ir on itself. The slab was cut from the crystal at rev-vdW-DF2's lattice (a = 3.859 Å), and is 8.5 Å thick, with its lowest 50% of atoms held. It has (111) terraces three atoms wide, between (100) steps. In rev-vdW-DF2's tests of this slab with Cl, CO and an adatom, a finer k-mesh than the energies' moved an energy of adsorption by up to 0.008 eV (0.4%), a wider cell (where the site was the same) by 0.009 eV (0.5%), and more held layers by 0.02 eV (1.2%), where the percentages are of those energies' mean size.", "method": "Plane-wave PAW DFT in our DFT code. rev-vdW-DF2 made the structures and vibrations, from starts that learned potentials proposed, and r²SCAN+rVV10, optB88-vdW and RPBE are single points on those structures. optB88-vdW is close kin to rev-vdW-DF2, so their agreement shows little, and RPBE has no dispersion, so it binds large fragments too weakly. A star marks what is adsorbed. Each fragment is alone in its cell on a clean face, where a film that grows is crowded and rough. Energies are electronic, with no zero-point energy unless they say so. The slab is Ir72, with its lowest 36 atoms held, in a cell of 1.09 nm² by 25 Å, with a dipole correction. Its k-mesh is 2×2 shifted for structures and 3×3 shifted for energies, which are extrapolated from a Gaussian smearing of 0.2 eV. Each energy had a search for lower electronic states. rev-vdW-DF2's also tested for a magnet, and the other methods have spin only where it found one. Wavenumbers are with the slab held still, so by the reduced mass the stretch of a bond to one of its atoms is too low, by up to about half where that atom is much the lighter. Reactants and products are each at their lowest found, and apart, from runs that aren't among those timed here. Atoms count as bonded within 1.22 times the sum of their covalent radii plus 0.1 Å, and hollows of different stacking aren't told apart.", "search": "The learned potential PET-MAD began 18 scans and 40 guesses with the bonds half made, and refined the lowest, which it also tried at 24 other places. Another learned potential climbed from 32 copies of the lowest tops. DFT tried 3 of the lowest paths, and a lower one may exist. Moves between sites and conformers are taken to be faster than the step. One calculator jumped between all these structures, which is the likely cause of any warning on its trajectory's energy.", "known_errors": ["Against 15 barriers of small molecules on Ru, Rh, Ir and NiAl, derived from measurements (three are those of functionals that match molecular beams, one of them RPBE), the mean absolute error was 0.41 eV (46% of the mean size) in rev-vdW-DF2, 0.50 (55%) in r²SCAN+rVV10, 0.35 (39%) in optB88-vdW and 0.16 (18%) in RPBE. On average rev-vdW-DF2 put the 7 from the gas 0.56 eV (77%) too low, the 5 splittings on the surface 0.29 eV (31%) too low and the 3 recombinations 0.28 eV (22%) too high. In rev-vdW-DF2, 29 differences between them of over 0.2 eV (0.87 on average) were 58% off, and 86% had the right sign. So rev-vdW-DF2 missed our pass mark (0.2 eV and 25%, with differences under 50% off and 85% right in sign). RPBE met it. Trends between faces are barely tested. No measured case had a halogen, a precursor or a large ligand, or was on Mo or a silicide.", "A random 162 steps were searched again on PET-MAD alone, about three times as hard and from another seed. In rev-vdW-DF2 its top was over 0.1 eV lower (about 14% of a typical barrier) in 24, and that much higher in 11. Only 10 of the lower ones were converged saddles that lead to the products, and those were at most 0.5 eV lower.", "As a test of the program alone, VASP made r²SCAN+rVV10 single points on the same structures for 1099 steps of smaller fragments without spin. Its barriers differed from our DFT code's by a mean 0.004 eV (0.6% of their mean size), and by at most 0.03."], "outcome": "The top is a saddle that was converged on DFT's forces, with a negative curvature along its mode. DFT relaxations from its two sides gave the structures before and after it. Those could stop at 0.05 eV/Å, so either may be a shelf and no true minimum.", "top_above_the_reactants_eV": {"rev-vdW-DF2": 0.78, "r²SCAN+rVV10": 0.87, "optB88-vdW": 0.78, "RPBE": 0.68, "range": "0.19 eV, 24% of their mean size (0.09 eV without RPBE)"}, "reaction_energy_eV": {"rev-vdW-DF2": 0.02, "r²SCAN+rVV10": 0.08, "optB88-vdW": 0.04, "RPBE": -0.09, "range": "0.17 eV, of values near zero (0.06 eV without RPBE)", "signs": "differ, but only by RPBE's"}, "rates": {"about": "By transition-state theory, at kT/h over the highest in free energy of the top and the two sides, with no tunnelling, diffusion or count of equivalent paths. Where two fragments meet, a constant is per site, and is to be multiplied by both coverages. The adsorbate's atoms vibrate harmonically on a rigid slab, with imaginary modes and those under 50 cm⁻¹ raised to that, which understates the entropy of what is loosely bound.", "°C": [200, 300, 400], "forward": {"rev-vdW-DF2_zero_point_change_to_the_top_eV": -0.13, "rev-vdW-DF2_prefactor_over_the_top_at_300_°C_per_s": "9.4e+12", "log10_rate_constant_per_s": {"rev-vdW-DF2": [6.0, 7.2, 8.1], "r²SCAN+rVV10": [5.0, 6.4, 7.5], "optB88-vdW": [6.0, 7.2, 8.1], "RPBE": [7.1, 8.2, 8.9], "range": [2.1, 1.8, 1.4], "range_without_RPBE": [1.0, 0.8, 0.6]}}, "backward": {"rev-vdW-DF2_zero_point_change_to_the_top_eV": 0.03, "rev-vdW-DF2_prefactor_over_the_top_at_300_°C_per_s": "3.5e+12", "log10_rate_constant_per_s": {"rev-vdW-DF2": [4.1, 5.6, 6.6], "r²SCAN+rVV10": [3.7, 5.3, 6.4], "optB88-vdW": [4.3, 5.8, 6.8], "RPBE": [4.0, 5.5, 6.5], "range": [0.6, 0.5, 0.4], "range_without_RPBE": [0.6, 0.5, 0.4]}}}, "in_rev-vdW-DF2": {"apart": {"CH2CHCHCHO*": "C to 1 Ir (×4); O to 1 Ir", "CH2CHCHCO*": "C to 1 Ir (×4)", "H*": "H to 2 Ir"}, "along_the_path": {"before": {"eV_against_the_top_on_the_structures_mesh": -0.02, "parting_C8–H9_Å": 1.22, "bonded": "C to 1 Ir (×3); H to 1 Ir"}, "top": {"eV_against_the_top_on_the_structures_mesh": 0.0, "parting_C8–H9_Å": 1.34, "bonded": "C to 1 Ir (×4); H to 1 Ir"}, "after": {"eV_against_the_top_on_the_structures_mesh": -0.68, "parting_C8–H9_Å": 2.49, "bonded": "C to 1 Ir (×4); H to 2 Ir"}}, "at_the_top": {"bonds_to_the_slab_Å": {"C1–Ir(s)": [2.13], "C4–Ir(s)": [2.23], "C6–Ir(s)": [2.12], "C8–Ir(s)": [2.29], "H9–Ir(s)": [1.75]}, "own_bonds_Å": {"C1–C4": 1.47, "C4–C6": 1.44, "C6–C8": 1.49, "C8–H9": 1.34, "C8–O10": 1.21}, "bader_charge_e": -0.22, "bader_charges_e": {"C1": -0.11, "C4": -0.07, "C6": -0.1, "C8": 0.9, "O10": -1.05}, "work_function_eV": {"clean": 5.53, "with_it": 5.15}, "d_band_centre_of_the_bonded_atoms_when_clean_eV": -1.9, "largest_move_of_a_slab_atom_Å": 0.1, "wavenumbers_cm-1": "110i 60 77 153 212 266 346 397 496 537 641 672 793 827 874 900 929 967 989 1102 1181 1232 1383 1414 1589 1698 2960 3030 3044 3052", "structure_Å": "C1 0.00 0.00 2.07; H2 1.03 0.18 2.41; H3 -0.48 -0.82 2.63; C4 -0.81 1.22 1.94; H5 -0.27 2.17 1.87; C6 -2.23 1.30 2.11; H7 -2.83 0.48 2.53; C8 -2.87 2.64 2.02; H9 -4.19 2.53 1.82; O10 -2.47 3.70 2.46; Ir(s) 0.12 -0.73 0.07; Ir(s) -1.95 1.05 0.03; Ir(s) -4.10 2.75 0.09"}}, "run_times": ["a search for a fragment's poses with the learned potential PET-MAD (82 atoms): 564 s on 16 vCPUs (AMD EPYC).", "a search for a step's saddles with the learned potential PET-MAD (82 atoms): 1,992 s on 16 vCPUs (Intel Xeon).", "rev-vdW-DF2 search for a saddle and its ends in our DFT code, with the learned potential PET-MAD choosing the steps (82 atoms): 3,097 s on 16 vCPUs (Intel Xeon).", "rev-vdW-DF2 relaxation of a slab in our DFT code (72 atoms): 37 s on 16 vCPUs (AMD EPYC).", "rev-vdW-DF2 single point on a slab in our DFT code, with a search for lower electronic states, 3 runs (72 to 82 atoms): 23 to 333 s each on 16 vCPUs (AMD EPYC).", "r²SCAN+rVV10 single point on a slab in our DFT code, with a search for lower electronic states, 2 runs (72 to 82 atoms): 120 to 352 s each on 16 vCPUs (AMD EPYC, Intel Xeon).", "optB88-vdW single point on a slab in our DFT code, with a search for lower electronic states, 2 runs (72 to 82 atoms): 48 to 88 s each on 16 vCPUs (AMD EPYC, Intel Xeon).", "RPBE single point on a slab in our DFT code, with a search for lower electronic states, 2 runs (72 to 82 atoms): 37 to 199 s each on 16 vCPUs (AMD EPYC, Intel Xeon).", "searches for saddles and their ends with a learned potential, and not DFT (82 atoms): 17 s on one shared H100.", "rev-vdW-DF2 force constants of an adsorbate by finite differences in our DFT code, 2 runs (82 atoms): 879 to 1,864 s each on 16 vCPUs (Intel Xeon)."]}